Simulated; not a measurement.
{"formula": "Na2AgCeBr8", "space_group": "P-1", "property": "relaxed structure and formation energy", "method": {"name": "r²SCAN+rVV10", "program": "dft", "known_error": "On layered crystals in our tests, it missed measured formation enthalpies by 0.08 eV per atom and volumes by 1.9% on average. Its competing phases and elements may have used any of our builds. Put on one zero, their energies agreed within 0.13 meV per atom in nine of ten, but about one magnetic run in fifty ended in another state."}, "notes": ["A learned potential took the relaxation's first steps, and DFT finished it. No distortion of lower symmetry was looked for, except any that an order of spins or orbitals brings, so the crystal may be unstable against one.", "The hull is built from a list of measured and predicted phases of these elements, in the same method. Most of those were relaxed by a learned potential and then loosely by DFT, which in a few left the potential's cell as it was.", "In our tests the cohesive energies of 22 transition metals missed by 0.4 eV per atom on average, and a compound carries its elements' errors in proportion.", "A label such as Br1 counts that element's sites, in the structure's order.", "The formation energy is relative to bcc Na, fcc Ag, fcc Ce and solid Br₂.", "Our list of phases has no other structure of this formula, so none was compared.", "r²SCAN leaves the 4f electron of trivalent Ce at the Fermi level, which can make an insulator a metal. A partly filled 4f shell has several states in r²SCAN, and a calculation can end in one that is up to 0.1 eV per atom above the lowest.", "Its gap is called direct or indirect in the zone of the magnetic cell, which is twice as large as the crystal's primitive cell and folds its bands.", "Without a U, the gap in r²SCAN+rVV10 of a compound with moments on an open d shell can be several times too narrow.", "r²SCAN+rVV10 can choose the wrong magnetic order, or give one to a crystal that really has none."], "caution": "Some of these results are doubtful; see the notes after them.", "values": {"formation_energy_eV_per_atom": -1.372, "energy_above_hull_meV_per_atom": 36, "cohesive_energy_eV_per_atom": 3.17, "band_gap_eV": 0.43, "gap_is_direct": false, "least_direct_gap_eV": 0.49, "density_g_per_cm3": 4.2, "volume_Å3_per_atom": 30.75, "magnetic_order": "antiferromagnetic", "kind_of_order_is_decided_in_this_method": false, "net_moment_μB_per_formula_unit": 0.0, "dimensions_of_bonding": 2, "is_polar": false, "nearest_neighbours_Å": {"Ag–Br": 2.57, "Ce–Br": 2.76, "Na–Br": 2.85}, "neighbours": {"Na": "6 Br at 2.85 to 2.99 Å [NaBr₆ octahedron, angles 80 to 101°]", "Ag": "6 Br (2 at 2.57, 2 at 2.68 and 2 at 3.16 Å) [AgBr₆ octahedron, uneven bonds, angles 87 to 93°]", "Ce": "6 Br (2 at 2.76, 2 at 2.77 and 2 at 2.87 Å) [CeBr₆ octahedron]", "Br1": "1 Ce at 2.77 Å, 1 Na at 2.95 Å and 1 Ag at 3.16 Å", "Br2": "1 Ag at 2.68 Å, 1 Ce at 2.87 Å and 1 Na at 2.99 Å", "Br3": "1 Ag at 2.57 Å and 2 Na at 2.85 and 2.86 Å", "Br4": "1 Ce at 2.76 Å and 2 Na at 2.94 and 2.96 Å"}, "shortest_distances_of_other_pairs_Å": {"Na–Na": 3.88}, "lowest_mixture_of_other_formulas": [{"formula": "CeBr4", "space_group": "I4_1/a", "share_of_atoms": 0.417, "formation_energy_eV_per_atom": -1.754, "structure_is_by_analogy": true}, {"formula": "NaBr", "space_group": "Fm-3m", "share_of_atoms": 0.333, "formation_energy_eV_per_atom": -1.8, "structure_is_from": "the Materials Project"}, {"formula": "Ag3Br4", "space_group": "C2/m", "share_of_atoms": 0.194, "formation_energy_eV_per_atom": -0.397, "structure_is_by_analogy": true}, {"formula": "Br2", "share_of_atoms": 0.056}], "energy_above_that_mixture_meV_per_atom": 36}, "structure": {"cell": {"a": 6.654, "b": 7.976, "c": 8.204, "alpha": 87.16, "beta": 87.44, "gamma": 58.09}, "sites": [["Na", "2i", 0.5026, 0.4982, 0.2364], ["Ag", "1a", 0, 0, 0], ["Ce", "1b", 0, 0, 0.5], ["Br", "2i", 0.0205, 0.2583, 0.2714], ["Br", "2i", 0.0231, 0.2241, 0.7541], ["Br", "2i", 0.454, 0.7815, 0.9905], ["Br", "2i", 0.4878, 0.7574, 0.4892]], "relaxed_in": "r²SCAN+rVV10", "before_relaxation": {"source": "a calculated one from the Alexandria database", "space_group": "P-1", "cell": {"a": 7.171, "b": 7.498, "c": 8.83, "alpha": 84.52, "beta": 85.22, "gamma": 71.03}, "sites": [["Na", "2i", 0.4139, 0.4432, 0.2649], ["Ag", "1a", 0, 0, 0], ["Ce", "1b", 0, 0, 0.5], ["Br", "2i", 0.0869, 0.2766, 0.3042], ["Br", "2i", 0.121, 0.1517, 0.7448], ["Br", "2i", 0.3236, 0.7099, 0.9953], ["Br", "2i", 0.3904, 0.7647, 0.4541]]}}, "notes_on_the_results": {"notes": ["The lowest orders that were compared lie within 1 meV per magnetic atom of each other, so in this method the crystal would order only below about 10 K, if at all, unless other pairs of spins couple more strongly.", "The crystal's relaxation moved far from the starting structure.", "Through its 6 Br, Na shares edges with 2 Na, 2 Ag and 2 Ce. Through its 6 Br, Ag shares edges with 4 Na and 2 Ce. Through its 6 Br, Ce shares edges with 4 Na and 2 Ag.", "The strongest bonds, judged by their lengths, form layers, and the shortest contact between those is Br–Br at 3.81 Å.", "The magnetic order is undecided, since the lowest states are too close to rank with confidence.", "The gap depends on the order: in r²SCAN+rVV10 and on the same k-points, another state, with a net moment of 1.0 μB per formula unit, has a gap that is 0.06 eV narrower.", "Its Ce comes out tetravalent, with no moment, which is doubtful in a compound without N, O, F or Cl: in our tests Ce was trivalent in all 30 such compounds that had a gap and a measured structure, though most of their formulas ask for that. So the real crystal, if it exists, may have moments on Ce, and then a narrower gap or none, whatever the method's usual error."]}, "run_times": {"relaxation_and_ground_state": ["The learned potential PET-MAD, first guess at the structure, which DFT may not use (12 atoms): 16 s on 4 vCPUs (AMD EPYC).", "r²SCAN+rVV10 single point, 20 runs: from 6 s (12 atoms, 48 k-points, light settings) to 37 s (12 atoms, 144 k-points, spin-polarised) on 16 vCPUs, summing to 6.4 min.", "r²SCAN+rVV10 relaxation, 5 runs (spin-polarised): from 24 s (12 atoms, 120 k-points, 2 steps) to 2.2 min (12 atoms, 90 k-points, 15 steps) on 16 vCPUs (Intel Xeon), summing to 4.6 min.", "r²SCAN+rVV10 single point with band energies, 2 runs (24 atoms, 72 k-points, spin-polarised): 90 s (bands at 44 k-points) and 2.9 min (bands at 108 k-points) on 16 vCPUs (Intel Xeon).", "Together these used 4.1 vCPU-hours."]}}